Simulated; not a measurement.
{"formula": "BaZnF4", "space_group": "Cmc2_1", "property": "relaxed structure and ground state", "method": {"name": "LDA", "program": "dft", "in_general": "The crystal is relaxed with density functional theory in a plane-wave PAW code, using LDA, the local density approximation, with spin. DFT starts from a learned potential's guess (PET-MAD or PET-OMat) where that lies near the starting structure, and from the starting structure too where the guess goes far. A few collinear magnetic orders are tried wherever a moment survives, and the relaxation keeps the starting symmetry unless such an order lowers it. All this is at 0 K, for perfectly ordered crystals, without zero-point energy, spin–orbit coupling, a Hubbard U or long-range dispersion forces.", "caveats": ["Its PAW files were made for PBE, and in tests two programs' LDA formation energies typically differed by 0.01 eV per atom, and by 0.02 in oxides."]}, "structure": {"cell": {"a": 4.131, "b": 14.167, "c": 5.697}, "sites": [["Ba", "4a", 0, 0.1463, 0], ["Zn", "4a", 0, 0.4115, 0.0381], ["F", "4a", 0, 0.0768, 0.5487], ["F", "4a", 0, 0.2998, 0.2432], ["F", "4a", 0, 0.3288, 0.7671], ["F", "4a", 0, 0.4701, 0.3664]], "relaxed_in": "LDA", "starting_structure": "a measured one from the Crystallography Open Database", "before_relaxation": {"space_group": "Cmc2_1", "cell": {"a": 4.204, "b": 14.573, "c": 5.848}, "sites": [["Ba", "4a", 0, 0.1474, 0], ["Zn", "4a", 0, 0.413, 0.037], ["F", "4a", 0, 0.0807, 0.5455], ["F", "4a", 0, 0.3022, 0.2374], ["F", "4a", 0, 0.3336, 0.7662], ["F", "4a", 0, 0.4712, 0.3626]]}}, "values": {"volume_Å3_per_atom": 13.89, "density_g_per_cm3": 5.55, "formation_energy_eV_per_atom": -3.33, "band_gap_eV": 4.7, "least_direct_gap_eV": 4.7, "magnetic_order": "none"}, "measured": ["Measured at 290 K: a = 4.204 Å, b = 14.573 Å and c = 5.848 Å (Posse et al., Acta Crystallographica B, 2009; COD 2104455). The relaxed volume is 6.9% smaller. In the measured cell, the relaxed fractional coordinates put every atom within 0.08 Å of its measured place."], "notes_on_the_results": {"notes": ["Relaxed BaZnF₄: space group Cmc2_1, 12 atoms in the primitive cell, 13.89 Å³ per atom, 5.55 g/cm³", "Neighbours: Ba has 11 F at 2.58 to 3.28 Å [2 more F at 3.85 Å]. Zn has 6 F at 1.94 to 2.07 Å [ZnF₆ octahedron, angles 78 to 97°]. F1 has 2 Zn at 2.07 Å (170° apart) and 3 Ba (1 at 2.75, 1 at 3.17 and 1 at 3.28 Å). F2 has 1 Zn at 1.97 Å and 3 Ba (1 at 2.58 and 2 at 2.64 Å). F3 has 1 Zn at 1.94 Å and 3 Ba (2 at 2.59 and 1 at 2.91 Å). F4 has 2 Zn at 1.94 and 2.05 Å (144° apart) and 2 Ba at 2.75 Å. The shortest Ba–Zn distance is 3.44 Å and Zn–Zn 3.79 Å.", "Formation energy: −3.330 eV per atom, from bcc Ba (space group Im-3m), hcp Zn (space group P6_3/mmc) and F₂ molecules.", "Magnetism: no moments survive from a start with parallel spins.", "Band gap (LDA): 4.70 eV, direct, at Γ. The valence bands are as high at a point near k = (0.4, 0, 0), to within 0.01 eV. Here k is in the reciprocal axes of the conventional cell."]}, "run_times": {"this_calculation": ["LDA single point, 2 runs (12 atoms): 7 s (216 k-points) and 9 s (48 k-points, spin-polarised) on 4 vCPUs (AMD EPYC).", "LDA relaxation (12 atoms, 48 k-points, 8 steps): 20 s on 4 vCPUs (AMD EPYC).", "LDA single point with band energies, 2 runs (12 atoms, 48 k-points): 6 s (bands at 28 k-points) and 11 s (bands at 83 k-points) on 4 vCPUs (AMD EPYC).", "Together these used 3.5 vCPU-minutes."]}}